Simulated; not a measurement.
{"formula": "Y3Au4Ga4", "space_group": "Immm", "property": "optical response and colour of a metal", "method": {"name": "r²SCAN", "program": "dft", "known_error": "In our tests on 21 metals, its reflectance near 633 nm missed the measured one by 4 percentage points in the median, but by 19 to 28 in copper, TiN and AuAl₂, and in an earlier test by 38 in VN."}, "notes": ["The spectrum is that of independent particles, without local fields or spin–orbit coupling. The free electrons' damping isn't calculated, but taken as 0.1 eV. The transitions between bands are smeared by 0.1 eV, and their lifetimes, which would smooth peaks and dips, are left out.", "A reflectance is a flat surface's at normal incidence, and the colour is that of its mirror reflection in daylight. They and ε are means over polarisations. The film is free-standing and has that mean ε, and the sunlight is AM1.5G. The sphere is far smaller than the wavelength, and a value for a range is a mean over photon energy.", "r²SCAN puts the filled d bands of Au too high, so any transitions from them begin too low, in a true metal by some tenths of an eV.", "The lowest plasmon is taken as the first energy at which ε₁ rises through zero with an ε₂ under 2, or under 5 if that zero is sharp. The strongest peak of energy loss can lie far higher. Over 8 eV ε₁ often grazes zero, so the plasmon can be many eV wide, and another zero could have counted. Its energy hasn't been tested against measurement."], "structure": {"cell": {"a": 3.665, "b": 4.389, "c": 27.785}, "sites": [["Y", "2a", 0, 0, 0], ["Y", "4j", 0.5, 0, 0.3571], ["Au", "4i", 0, 0, 0.4504], ["Au", "4j", 0.5, 0, 0.1877], ["Ga", "4i", 0, 0, 0.2573], ["Ga", "4j", 0.5, 0, 0.0952]], "relaxed_in": "r²SCAN", "starting_structure": "a calculated one from the Alexandria database"}, "values": {"unscreened_plasma_energy_of_free_electrons_eV": 4.64, "least_unscreened_plasma_energy_over_polarisations_eV": 2.49, "polarisation_of_plasmon_and_onset": "along a", "lowest_plasmon_eV": 12.57, "interband_onset_eV": null, "reflectance_percent": {"450 nm": 45, "550 nm": 50, "633 nm": 55, "650 nm": 56}, "permittivity_at_633_nm": {"ε1": -5.2, "ε2": 13}, "interband_ε2": {"0.5 eV": 69, "0.75 eV": 52, "1 eV": 30, "1.25 eV": 21, "1.5 eV": 21, "2 eV": 12, "3 eV": 11, "5 eV": 6.7}, "plasmonic_quality_−ε1/ε2_at_633_nm": 0.41, "colour_CIELAB": {"L*": 76, "a*": 3, "b*": 5, "C*": 6}, "sunlight_absorbed_by_an_opaque_piece_percent": 39, "daylight_through_a_10_nm_film_percent": 37, "width_of_hyperbolic_range_eV": 0.0, "absorption_of_a_small_sphere_in_water_um2_per_um3": {"400 to 700 nm": 21, "700 to 1350 nm": 5.8}, "mean_interband_ε2_from_800_to_2500_nm": 36}, "ground_state": {"method": "r²SCAN", "program": "dft", "energy_above_hull_meV_per_atom": 31, "magnetic_order": "none"}, "notes_on_the_results": {"notes": ["The free electrons' plasma energy is 4.64 eV (5.8 along a, 4.9 along b and 2.5 along c). The plasmon is given for light polarised along a, where the crystal conducts best. That polarisation's ε₁ first rises through zero at 2.40 eV, but with an ε₂ of 8.9 that is too damped to count as a plasmon. The lowest zero that is sharp, or has little loss, is the plasmon at 12.57 eV.", "For light polarised along a, the ε₂ of the transitions between bands is already over 1 at 0.3 eV, the lowest energy that is looked at, so no onset is given. A clear window, in which it stays under 1 just above the plasmon, is looked for only where the plasmon lies under 5 eV.", "At 633 nm, by axis, ε is −5.6 + 9.7i along a, −12 + 18i along b and 1.6 + 11i along c. Depending on the polarisation, it reflects 57% along a, 67% along b and 40% along c, a contrast of 27 points.", "The absorption of a small sphere of it in water has no strong, clear peak between 0.5 and 5 eV, but rises to 74 μm² per μm³ by 5 eV. The sphere's plasmon needs ε₁ near −3.5 and a small ε₂.", "From 1.91 eV to 3.72 eV, ε₁ is negative for one polarisation and positive for another, and that is the widest of several such stretches. But to count as hyperbolic it has to be larger in size than ε₂ in both, and no such range is 0.05 eV wide. Within that stretch it comes nearest at 2.38 eV, where ε is −0.27 + 8.8i along a, −6.2 + 9.6i along b and 5.6 + 13i along c."]}, "run_times": {"this_property": ["r²SCAN single point with independent-particle optics (11 atoms, 288 k-points, 165 bands, k·p interpolation between the k-points): 3.4 min on 4 vCPUs (AMD EPYC)."]}}